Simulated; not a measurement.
{"formula": "LaAsO3", "space_group": "P2_1/m", "property": "effective masses", "method": {"name": "r²SCAN without spin–orbit coupling or phonons, as the bare bands' conductivity masses, averaged over each edge's carriers at 300 K", "program": "The DFT code and BoltzTraP2 26.3.1", "known_error": "In our tests against HSE06 with spin–orbit coupling, r²SCAN's mean masses were 8% off for the electrons of 12 semiconductors and 13% off for the holes of nine, which were mostly too light."}, "notes": ["A carrier's mass is the harmonic mean over directions.", "The distance to the next band is the least at one k-point, among the states within 0.1 eV of the edge.", "Coordinates of k are in the reciprocal axes of the conventional cell.", "The remaining notes are on the crystal's structure and ground state.", "The gap in r²SCAN is typically 20 to 30% too narrow, by our tests."], "values": {"electron_mass_mₑ": 1.3, "electron_masses_by_direction_mₑ": {"at 23° from the normal to the bc plane": 1.0, "along b": 1.2, "at 23° from c": 2.0}, "electron_density_of_states_mass_mₑ": 2.0, "effective_density_of_conduction_states_at_300_K_per_cm3": 6.9e+19, "conduction_bottom_at": "near k = (0.5, 0.21, −0.5)", "distance_to_the_next_conduction_band_eV": 0.69, "hole_mass_mₑ": 1.3, "hole_masses_by_direction_mₑ": {"at 23° from a": 0.68, "at 23° from the normal to the ab plane": 1.4, "along b": 9.6}, "hole_density_of_states_mass_mₑ": 2.7, "effective_density_of_valence_states_at_300_K_per_cm3": 1.1e+20, "valence_top_at": "zone-boundary point k = (0.5, 0, −0.5)", "distance_to_the_next_valence_band_eV": 0.08}, "structure": {"cell": {"a": 4.443, "b": 5.321, "c": 6.231, "beta": 105.59}, "sites": [["La", "2e", 0.1629, 0.25, 0.2966], ["As", "2e", 0.4224, 0.25, 0.8533], ["O", "2e", 0.8272, 0.25, 0.8799], ["O", "4f", 0.3072, 0.0031, 0.6581]], "relaxed_in": "r²SCAN", "starting_structure": "a calculated one from the Materials Project"}, "ground_state": {"method": "r²SCAN", "program": "dft", "energy_above_hull_meV_per_atom": 0, "magnetic_order": "none"}, "notes_on_the_results": {"notes": ["The valence band comes within 0.02 eV of its top at a point near k = (0.5, 0.21, −0.5) too."]}, "run_times": {"this_property": ["r²SCAN single point with band energies, 2 runs (10 atoms, 60 k-points): 5 s (bands at 2 k-points) and 12 s (bands at 108 k-points) on 4 vCPUs (AMD EPYC).", "r²SCAN single point with band energies, 4 runs (10 atoms, 60 k-points): from 8 s (bands at 259 k-points) to 11 s (bands at 320 k-points) on 16 vCPUs, summing to 37 s.", "BoltzTraP2, band interpolation and Boltzmann transport (10 atoms, 4 bands, 615 irreducible k-points): 7 s on 4 vCPUs (AMD EPYC).", "Together these used 11 vCPU-minutes."]}}